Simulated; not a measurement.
{"reaction": "Y(NMe2)3 + NH3 → Y(NH2)(NMe2)2 + HNMe2", "what": "Exchange of NMe2 in tris(dimethylamido)yttrium with NH3, in the gas", "ligands": {"NMe2": "dimethylamido", "NH2": "amido"}, "about": "Each species is calculated as one uncharged molecule in vacuum, in its lowest form found, whatever its form in a real solid, liquid or vapour. Molecules are chosen to fill series, and some have never been made.", "series": ["Exchange of NMe2 in M(NMe2)3 with NH3, in the gas", "Exchange of X in YX3 with NH3, in the gas"], "method": {"program": "The DFT code, in Gaussian basis sets, with all electrons and scalar relativity (X2C).", "structures": "Shapes, conformers and spins were searched with the learned potential OrbMol-v2. The lowest few of each spin were then relaxed in PBE0-D3(BJ), which also gave the harmonic vibrations. That used x2c-TZVPPall on C and H, and the energies' basis on other atoms.", "energies": "Single points on those structures, each with a search for lower electronic states, in x2c-TZVPPall (quadruple zeta from K on) with added diffuse functions, and with no counterpoise correction. Open shells are unrestricted, and so is a singlet where that lowers it. Each species has the spin that is lowest in ωB97M-V, which is the main method. ωB97M(2) is a double hybrid.", "CCSD(T)": "On restricted Hartree–Fock orbitals, in x2c-TZVPPall, plus MP2's change on going to x2c-QZVPPall with added diffuse functions. Hf to Hg instead have cc-pwCVTZ-PP and cc-pwCVQZ-PP, with core potentials. The valence is correlated, with any shells just under it, and the rest is frozen. It isn't extrapolated to a complete basis.", "thermal_terms": "An ideal gas at 1 bar, of rigid rotors with PBE0-D3(BJ)'s unscaled harmonic vibrations. The entropy of modes under about 100 cm⁻¹ is damped by Grimme's formula. Only one conformer counts, so entropies and free energies of floppy molecules are rough. All the methods share these terms, and the spin–orbit shift.", "charges_and_bond_orders": "Intrinsic charges and spin populations come from the DFT code's own form of intrinsic atomic orbitals, and bond orders are Wiberg–Mayer indices in similar orbitals.", "spin_orbit_coupling": "Its shift is that of self-consistent two-component PBE0, in a triple-zeta basis with spin–orbit core potentials on heavy atoms. A light degenerate radical has its first-order lowering instead, and a free F, Cl or Br atom has its hydride's shift plus that lowering (an atom's from the DFT code's built-in PBE atom)."}, "check_against_measurements": "This reaction counts as unchecked, as the check had too few cases like it. On 30 measured exchange enthalpies (nearly all the mean, per ligand, of replacing all of a centre's halides, methyls or hydrides with HF or water), ωB97M-V is off by a mean of 5 kJ/mol (11%), and passes the marks that were set beforehand.", "check_of_the_search": "Of 139 random reactions that were searched again, with 2.5 times the effort and other random starts, 0 of 263 species and 2 of 32 saddles came out over 4 kJ/mol lower. The largest fall in a barrier was 41 kJ/mol (13%). The reaction enthalpies moved by a mean of 0.1 kJ/mol (0.04%). That leaves out 1 whose repeat hadn't ended.", "products_less_reactants": {"enthalpy_at_298_K_kJ_per_mol": {"ωB97M-V": -5.2, "PBE0-D3(BJ)": -1.8, "r²SCAN-D4": -1.9, "ωB97M(2)": -2.9, "CCSD(T)": -0.6}, "agreement": "The 5 values leave its sign open, as at least one is within 4 kJ/mol of zero. They span 5 kJ/mol, or 88% of ωB97M-V's.", "its_parts_kJ_per_mol": {"ωB97M-V electronic energy": -5.9, "spin–orbit shift": 0.0, "PBE0-D3(BJ) zero-point energy": 3.6, "heating to 298 K": -3.0}, "PBE0-D3(BJ)_entropy_at_298_K_J_per_mol_K": 29, "ωB97M-V_Gibbs_energy_at_1_bar_kJ_per_mol": {"298 K": -14, "500 K": -21, "700 K": -28}, "D3(BJ)_dispersion's_part_of_PBE0's_value_kJ_per_mol": 7.3}, "barrier": {"path": "One step, in the reactant's spin, in which one molecule of the co-reactant binds to the centre, and passes a hydrogen to the leaving ligand's donor atom. No other mechanism was searched, and one may be faster. Any complex of the two reactants isn't calculated here. Where a Lewis acid meets a base such as NH3 or H2O, the barrier from their complex can be higher by 100 kJ/mol or more.", "search": "It's the lowest found in 32 tries with the learned potential OrbMol-v2, refined in PBE0-D3(BJ). Only the potential's own saddle, which lies close by, was followed downhill to both sides.", "check_against_measurements": "This kind of step is unchecked, as the check had no such case. A check on 9 measured activation energies (of β-hydride elimination from alkyls of B, Al and Ga, and of the decay of SiH4, Si2H6 and GeH4) missed its marks, as only 5 gave a saddle in PBE0. With ωB97M-V added for such saddles, 9 of the same cases give one, and ωB97M-V is off by a mean of 10 kJ/mol (6.3%), and most on Si2H6, whose saddle lies under its products. Its changes between like molecules are 83% off, and too few are clear for a verdict.", "notes": ["The saddle lies below the separate reactants, which first bind to each other.", "In enthalpy the saddle lies below the separate products, so parting those takes more than this barrier."], "from_the_separate_reactants_to_the_saddle_without_tunnelling": {"enthalpy_at_298_K_kJ_per_mol": {"ωB97M-V": -55.8, "PBE0-D3(BJ)": -63.9, "r²SCAN-D4": -64.6, "ωB97M(2)": -55.3, "CCSD(T)": -57.9}, "agreement": "The 5 values agree on its sign. They span 9 kJ/mol, or 17% of ωB97M-V's.", "its_parts_kJ_per_mol": {"ωB97M-V electronic energy": -47.6, "spin–orbit shift": 0.0, "PBE0-D3(BJ) zero-point energy": -4.5, "heating to 298 K": -3.7}, "PBE0-D3(BJ)_entropy_at_298_K_J_per_mol_K": -144, "ωB97M-V_Gibbs_energy_at_1_bar_kJ_per_mol": {"298 K": -13, "500 K": 17, "700 K": 46}, "D3(BJ)_dispersion's_part_of_PBE0's_value_kJ_per_mol": -12.0}, "saddle_in_PBE0-D3(BJ)": {"imaginary_wavenumber_cm⁻¹": 1231, "breaking": [{"bond": "N–H", "length_Å": 1.272, "order": 0.47}, {"bond": "Y–N", "length_Å": 2.339, "order": 0.45}], "forming": [{"bond": "N–H", "length_Å": 1.367, "order": 0.37}, {"bond": "Y–N", "length_Å": 2.37, "order": 0.45}], "moving_hydrogen's_intrinsic_charge_e": 0.29, "centre's_intrinsic_charge_e": 1.29, "atoms_Å": "Y 0.000 0.000 0.000; C -3.026 0.702 1.037; N -2.102 0.442 -0.032; C -2.749 0.520 -1.314; H -3.478 1.705 0.966; H -3.860 -0.018 1.058; H -2.527 0.643 2.009; H -3.573 -0.205 -1.419; H -2.042 0.306 -2.129; H -3.173 1.517 -1.519; C 0.488 -0.310 3.219; N 0.965 -0.435 1.870; C 2.318 -0.920 1.836; H 1.093 0.392 3.816; H -0.543 0.059 3.237; H 0.496 -1.271 3.759; H 2.676 -1.030 0.802; H 2.427 -1.910 2.309; H 3.027 -0.245 2.344; C 0.643 2.344 -2.288; N 1.260 1.391 -1.396; C 2.611 1.779 -1.065; H -0.365 2.020 -2.565; H 1.215 2.472 -3.220; H 0.547 3.338 -1.831; H 3.085 1.030 -0.423; H 3.243 1.891 -1.961; H 2.648 2.735 -0.525; N 0.872 -1.098 -1.910; H 1.220 0.125 -1.913; H 1.667 -1.725 -1.895; H 0.326 -1.345 -2.726"}}, "rates": {"method": "Transition-state theory for this one path, with no tunnelling or recrossing, for a free precursor molecule in 100 Pa of the co-reactant. It's capped where the step or its reverse would outrun the collisions of hard spheres 5 Å across. Where the two bind by over about 90 kJ/mol, most of the precursor can be held as their complex, and reacts more slowly than this. It's the forward rate alone, in the high-pressure limit, so a small molecule at a reactor's pressure can be far slower, and a surface far faster. The rates aren't checked against measurements, and an error of 10 kJ/mol changes one 8-fold at 300 °C. The methods share their entropies, whose error can be tenfold too, and isn't in the spread.", "200 °C": "In every method it's at the cap that the reactants' meeting sets, 10^7.0 per s, so the energies don't limit it.", "300 °C": "In every method it's at the cap that the reactants' meeting sets, 10^6.9 per s, so the energies don't limit it.", "400 °C": {"log10_of_the_rate_per_s": {"ωB97M-V": 6.9, "PBE0-D3(BJ)": 6.9, "r²SCAN-D4": 6.9, "ωB97M(2)": 6.8, "CCSD(T)": 6.9}, "spread_across_methods_in_powers_of_ten": 0.1, "at the cap that the reactants' meeting sets": ["PBE0-D3(BJ)", "r²SCAN-D4", "CCSD(T)"], "in_ωB97M-V": {"set_by": "the saddle", "ΔH_kJ_per_mol": -53, "log10_of_the_prefactor_of_exp(−ΔH/RT)_per_s": 2.8}}}, "species": [{"species": "Y(NMe2)3", "name": "tris(dimethylamido)yttrium", "formula": "C6H18N3Y", "spin": "singlet", "starts_relaxed": {"by the learned potential": 32, "by DFT, until clearly higher": 1}, "in_PBE0-D3(BJ)": {"bonds_to_the_centre": [{"ligand": "NMe2", "count": 3, "distances_Å": {"Y–N": 2.154}, "bond_order": 0.89, "relaxed_force_constant_N_per_m": 215, "ligand's_intrinsic_charge_e": -0.42}], "angles_degrees": {"N–Y–N": [120]}, "centre's_charge_e": {"intrinsic": 1.27, "Bader": 2.08}, "dipole_moment_D": 0.42, "highest_filled_level_eV": -5.44, "orbital_gap_eV": 4.24, "zero_point_energy_kJ_per_mol": 634.8, "entropy_at_298_K_J_per_mol_K": 525, "strongest_harmonic_infrared_bands_[cm⁻¹,km/mol]": [[975, 390], [1209, 173], [2944, 908], [2968, 361], [3037, 180]], "atoms_Å": "Y 0.000 0.000 0.000; C -3.161 -0.317 0.904; N -2.152 -0.033 -0.080; C -2.758 0.296 -1.346; H -3.844 0.535 1.057; H -3.791 -1.177 0.625; H -2.713 -0.544 1.876; H -3.384 -0.521 -1.738; H -1.997 0.501 -2.111; H -3.401 1.189 -1.290; C 0.235 -1.444 2.709; N 1.023 -0.693 1.764; C 2.375 -0.550 2.233; H 0.172 -0.955 3.694; H -0.795 -1.576 2.352; H 0.638 -2.455 2.882; H 2.978 0.033 1.531; H 2.878 -1.522 2.367; H 2.425 -0.035 3.205; C 0.723 1.732 -2.718; N 1.115 0.939 -1.584; C 2.547 0.784 -1.543; H -0.361 1.875 -2.745; H 1.017 1.271 -3.674; H 1.179 2.735 -2.701; H 2.856 0.167 -0.688; H 2.942 0.290 -2.445; H 3.077 1.746 -1.450"}}, {"species": "NH3", "name": "ammonia", "formula": "H3N", "smiles": "N", "spin": "singlet"}, {"species": "Y(NH2)(NMe2)2", "name": "amidobis(dimethylamido)yttrium", "formula": "C4H14N3Y", "spin": "singlet", "starts_relaxed": {"by the learned potential": 32, "by DFT, until clearly higher": 2}, "in_PBE0-D3(BJ)": {"bonds_to_the_centre": [{"ligand": "NH2", "count": 1, "distances_Å": {"Y–N": 2.156}, "bond_order": 0.97, "relaxed_force_constant_N_per_m": 225, "ligand's_intrinsic_charge_e": -0.45}, {"ligand": "NMe2", "count": 2, "distances_Å": {"Y–N": 2.147}, "bond_order": 0.89, "relaxed_force_constant_N_per_m": 226, "ligand's_intrinsic_charge_e": -0.42}], "angles_degrees": {"N–Y–N": [119, 122]}, "centre's_charge_e": {"intrinsic": 1.3, "Bader": 2.1}, "dipole_moment_D": 0.07, "highest_filled_level_eV": -5.55, "orbital_gap_eV": 4.38, "zero_point_energy_kJ_per_mol": 486.0, "entropy_at_298_K_J_per_mol_K": 475, "strongest_harmonic_infrared_bands_[cm⁻¹,km/mol]": [[492, 151], [544, 157], [976, 233], [2945, 504], [2971, 240]], "atoms_Å": "Y 0.000 0.000 0.000; N -2.002 0.793 0.121; H -2.748 0.679 -0.553; H -2.391 1.359 0.866; C 1.816 -1.789 -2.025; N 0.557 -1.167 -1.714; C -0.414 -1.407 -2.750; H 1.728 -2.881 -2.136; H 2.250 -1.411 -2.965; H 2.551 -1.604 -1.235; H -0.617 -2.480 -2.898; H -1.374 -0.933 -2.509; H -0.097 -1.007 -3.727; C 2.754 0.013 1.734; N 1.381 0.416 1.590; C 0.949 1.210 2.712; H 2.921 -0.591 2.640; H 3.439 0.874 1.800; H 3.078 -0.591 0.881; H -0.099 1.516 2.598; H 1.540 2.133 2.828; H 1.020 0.666 3.667"}}, {"species": "HNMe2", "name": "dimethylamine", "formula": "C2H7N", "smiles": "CNC", "spin": "singlet"}], "run_times": ["search over shapes, conformers and spins, with the learned potential OrbMol-v2, 4 runs (4 to 28 atoms): 11 to 278 s each on 4 vCPUs (AMD EPYC).", "PBE0-D3(BJ) relaxations and vibrations, in the DFT code (28 atoms): 304 s on 16 vCPUs (AMD EPYC).", "single points in four functionals, with PBE0's charges and bond orders, in the DFT code, 2 runs (28 to 32 atoms): 166 to 210 s each on 16 vCPUs (AMD EPYC, Intel Xeon).", "PBE0-D3(BJ) relaxations and vibrations, in the DFT code, 2 runs (4 to 10 atoms): 7 to 17 s each on 4 vCPUs (AMD EPYC).", "single points in four functionals, with PBE0's charges and bond orders, in the DFT code, 2 runs (4 to 10 atoms): 15 to 28 s each on 4 vCPUs (AMD EPYC).", "PBE0-D3(BJ) relaxations and vibrations, in the DFT code (22 atoms): 366 s on 8 vCPUs (AMD EPYC).", "single points in four functionals, with PBE0's charges and bond orders, in the DFT code (22 atoms): 192 s on 8 vCPUs (AMD EPYC).", "PBE0 single points without and with spin–orbit coupling, in the DFT code, 3 runs (22 to 32 atoms): 19 to 35 s each on 8 vCPUs (AMD EPYC).", "CCSD(T) in a triple-zeta basis, and MP2 in a quadruple-zeta one, in the DFT code, 2 runs (28 to 32 atoms): 44 to 48 s each on one H200.", "PBE0 single points without and with spin–orbit coupling, in the DFT code, 2 runs (4 to 10 atoms): 3 to 4 s each on 4 vCPUs (AMD EPYC).", "CCSD(T) in a triple-zeta basis, and MP2 in a quadruple-zeta one, in the DFT code (4 atoms): 3 s on 4 vCPUs (AMD EPYC).", "CCSD(T) in a triple-zeta basis, and MP2 in a quadruple-zeta one, in the DFT code (22 atoms): 414 s on 32 vCPUs (AMD EPYC).", "CCSD(T) in a triple-zeta basis, and MP2 in a quadruple-zeta one, in the DFT code (10 atoms): 11 s on 8 vCPUs (AMD EPYC).", "search for the saddle point, with the learned potential OrbMol-v2 (32 atoms): 779 s on 4 vCPUs (AMD EPYC).", "PBE0-D3(BJ) saddle search and vibrations, in the DFT code (32 atoms): 302 s on 16 vCPUs (Intel Xeon)."]}